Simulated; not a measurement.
{"fragment": "AlHF", "formula": "AlHF", "face": "Al₃Ti(110)", "about": "Part of a network of reactions for the thermal atomic layer deposition of Al3Ti on itself. The slab was cut from the crystal at rev-vdW-DF2's lattice (a = 3.833, c = 8.610 Å), and is 8.1 Å thick, with its lowest 57% of atoms held and Al outermost. In rev-vdW-DF2 it had the lowest surface energy of 23 endings of 9 low-index faces that aren't polar, each in its smallest cell, at chemical potentials midway between those of the film's equilibria with its two neighbouring solids. In rev-vdW-DF2's tests of this slab with Cl, CO and an adatom, a finer k-mesh than the energies' moved an energy of adsorption by up to 0.03 eV (1.9%), a wider cell (where the site was the same) by 0.007 eV (0.5%), and more held layers by 0.07 eV (4.5%), where the percentages are of those energies' mean size.", "method": "Plane-wave PAW DFT. rev-vdW-DF2 made the structures and vibrations, from starts that learned potentials proposed, and r²SCAN+rVV10, optB88-vdW and RPBE are single points on those structures. optB88-vdW is close kin to rev-vdW-DF2, so their agreement shows little, and RPBE has no dispersion, so it binds large fragments too weakly. A star marks what is adsorbed. Each fragment is alone in its cell on a clean face, where a film that grows is crowded and rough. Energies are electronic, with no zero-point energy unless they say so. The slab is Al66Ti18, with its lowest 48 atoms held, in a cell of 1.40 nm² by 25 Å, with a dipole correction. Its k-mesh is 2×2 shifted for structures and 3×3 shifted for energies, which are extrapolated from a Gaussian smearing of 0.2 eV. Each energy had a search for lower electronic states. rev-vdW-DF2's also tested for a magnet, and the other methods have spin only where it found one. Free molecules and solids were relaxed in rev-vdW-DF2 too, in cells and meshes of their own, and each method has one cutoff for them and the slab. Atoms count as bonded within 1.22 times the sum of their covalent radii plus 0.1 Å, and hollows of different stacking aren't told apart. Wavenumbers are with the slab held still, so by the reduced mass the stretch of a bond to one of its atoms is too low, by up to about half where that atom is much the lighter.", "search": "The learned potential PET-MAD relaxed 40 starts, which were made by docking it at random sites. It then tried 16 changes to the lowest. Another learned potential relaxed 48 more starts. DFT relaxed 4 of the proposed structures.", "known_errors": ["Against 9 binding energies of H, O and small molecules on Ru, Rh and Ir, derived from measurements, the mean absolute error was 0.33 eV (29% of the mean size) in rev-vdW-DF2, 0.49 (43%) in r²SCAN+rVV10, 0.33 (29%) in optB88-vdW and 0.29 (25%) in RPBE. In rev-vdW-DF2, all of them were too strong. RPBE's error is mostly that of NH₃ and two alkanes, which it binds too weakly or not at all. In rev-vdW-DF2, 7 differences between them of over 0.2 eV (0.61 on average) were 25% off, and 100% had the right sign. So rev-vdW-DF2 missed our pass mark (0.2 eV and 25%, with differences under 50% off and 85% right in sign). Trends between faces are barely tested. No measured case had a halogen, a precursor or a large ligand, or was on Mo or a compound.", "In all 26 whole reactions that were checked against tabulated enthalpies (of metal halides, carbonyls and RuO₄), all four methods put the way from the gaseous precursor to the film too far uphill, by a mean 1.6 to 1.9 eV a molecule (47% to 57% of the mean size). Their spread doesn't show this error, and how it's shared among the steps is unknown.", "A random 75 early fragments were searched again, about three times as hard and from another seed. In rev-vdW-DF2 that found a state over 0.1 eV lower (3% of a mean formation energy) in 6 of them, by at most 0.8 eV. The larger ones among them had had about 50 to 65 starts on PET-MAD, where later ones have 112."], "first_starts_that_became_something_else_on_PET-MAD": {"AlF* + H*": 5}, "formation_energy_eV": {"reaction": "Al(solid) + HF(g) → AlHF*", "rev-vdW-DF2": -2.09, "r²SCAN+rVV10": -2.21, "optB88-vdW": -2.26, "RPBE": -1.71, "range": "0.55 eV, 27% of their mean size (0.17 eV without RPBE)", "signs": "agree"}, "in_rev-vdW-DF2": {"bonded": "Al to 4 Al and 1 Ti; F to 1 Al", "bonds_to_the_slab_Å": {"Al1–Ti(s)": [2.67], "Al1–Al(s)": [2.81, 2.86, 2.98, 3.08], "F2–Al(s)": [1.89]}, "own_bonds_Å": {"Al1–F2": 1.88, "Al1–H3": 1.6}, "bader_charge_e": -0.59, "bader_charges_e": {"Al1": 1.08, "F2": -0.97, "H3": -0.7}, "work_function_eV": {"clean": 4.3, "with_it": 4.5}, "d_band_centre_of_the_bonded_atoms_when_clean_eV": 1.23, "largest_move_of_a_slab_atom_Å": 0.15, "poses_and_their_eV_above_it_on_the_structures_mesh": [["Al to 4 Al and 1 Ti; F to 1 Al", 0.0], ["Al to 3 Al and 1 Ti; H to 1 Al", 0.07], ["Al to 4 Al and 1 Ti; F to 1 Al; H to 1 Al", 0.29]], "structure_Å": "Al1 0.00 0.00 1.39; F2 1.22 -1.35 1.85; H3 -0.58 0.44 2.81; Ti(s) -0.04 0.14 -1.28; Al(s) -1.43 -2.02 -0.06; Al(s) 1.34 2.28 0.00; Al(s) 1.41 -2.06 0.11; Al(s) -1.43 2.32 -0.04"}, "run_times": ["a search for a fragment's poses with the learned potential PET-MAD (87 atoms): 101 s on 16 vCPUs (AMD EPYC).", "relaxations with a learned potential, and not DFT (87 atoms): 6 s on one shared H100.", "rev-vdW-DF2 relaxation of a slab, 5 runs (84 to 87 atoms): 22 to 134 s each on 16 vCPUs (AMD EPYC, Intel Xeon).", "rev-vdW-DF2 single point on a slab, with a search for lower electronic states, 4 runs (84 to 87 atoms): 16 to 321 s each on 16 vCPUs (AMD EPYC, Intel Xeon).", "r²SCAN+rVV10 single point on a slab, with a search for lower electronic states, 2 runs (84 to 87 atoms): 87 to 104 s each on 16 vCPUs (AMD EPYC).", "optB88-vdW single point on a slab, with a search for lower electronic states, 2 runs (84 to 87 atoms): 23 to 30 s each on 16 vCPUs (AMD EPYC).", "RPBE single point on a slab, with a search for lower electronic states, 2 runs (84 to 87 atoms): 21 to 43 s each on 16 vCPUs (AMD EPYC, Intel Xeon).", "rev-vdW-DF2 force constants of an adsorbate by finite differences in the DFT code (87 atoms): 641 s on 16 vCPUs (Intel Xeon)."]}